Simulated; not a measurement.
{"property": "migration barrier of a dopant or an impurity", "host": "GeO2", "host_structure": "rutile", "guest": "Ar", "defect": "interstitial Ar", "charge": 0, "unpaired_electrons": 0, "choice_of_charge": "Only this charge was tried. It needn't be the stable one at a given Fermi level.", "definition": "The highest point of the lowest path that was found on which the guest can travel without end in at least one direction, counted from the defect's lowest form (a form is a relaxed local minimum), at a fixed charge and spin. As for diffusion in equilibrium, the path needn't pass through that form, though a guest that starts there has to get out of it first. The guest may take a host atom's site while that atom stays beside it (within 3.3 Å for the lowest form, unless the path has a lower one, and about 4.7 Å on the way, or 0.3 Å more in the larger cell). It leaves out the energy to form the defect, and any trapping at others.", "method": "Plane-wave PAW DFT in our DFT code, on the host's r²SCAN lattice, with the supercell fixed and all atoms free. Forms were relaxed from many starts and joined by climbing-image elastic bands, in r²SCAN at 420 eV, in 96 sites with one mean-value k-point. The search then went on from its low forms and hops in 288 sites with one mean-value k-point. In all it took 59 relaxations and 42 bands in r²SCAN. r²SCAN's barrier is from single points on the deciding structures, at 520 eV with 2×2×2 k-points. HSE06's adds to each of those the change from r²SCAN to HSE06 in the 96-site cell, where both relaxed the forms and the bands. HSE06 had no search of its own. The barrier has no spin polarisation. Single points at 420 eV, with the searches' k-points, then tested the lowest form and the highest saddle against r²SCAN's triplet and, if that lay under 2.5 eV above, against a start with opposite spins. Warnings about magnetism can come from those. There is no zero-point, thermal, spin–orbit or added dispersion term.", "known_errors": "Against measured barriers of interstitials, r²SCAN missed 13 in covalent semiconductors, mostly silicon, by 0.11 eV on average (at worst 0.75 too low); 5 of H, Li and He in TiO₂, SnO₂ and In₂O₃ by 0.42 eV on average (at worst 1.15 too low); and 10 loosely measured ones, most in nitrides, by 0.43 eV on average (at worst 1.15 too low). HSE06 did about as well. None was of a halogen or in HfO₂, ZrO₂ or Al₂O₃, and a measured barrier can include trapping or be along a harder direction. The search can miss a lower form or path. A second one, with other random starts and twice the effort, moved 3 of 97 barriers by over 0.1 eV. VASP, on the same structures, came within 0.02 eV of 18 r²SCAN barriers of closed-shell defects in hosts with a gap, on average, and 0.11 at worst.", "migration_barrier_eV": {"r2SCAN": 0.2, "HSE06": 0.17}, "r2SCAN_barrier_is_for_travel": "along [0 0 1]", "directions": {"about": "These are r²SCAN's as relaxed, and those by extent count from form A. Directions and planes are in the conventional cell, and stand for their equivalents, which together may span more dimensions than one path does. All but the lowest had a lighter search, and so are upper bounds.", "r2SCAN_barriers_by_extent_of_travel_eV": {"along [0 0 1]": 0.2, "in all three dimensions": 1.62}}, "path": {"about": "Structures and energies here are r²SCAN's as relaxed, before the final single points, and energies count from form A. A letter stands for all of a form's copies by symmetry, and a hop may be taken either way. Up to five of the lowest forms are listed, with those on the path. Other atoms than those named may lie well off their sites.", "forms": {"A": {"r2SCAN_energy_eV": 0.0, "is": "Ar between the sites. Nearest to the guest are 4 O at 2.25 Å, 4 Ge at 2.51 to 2.53 Å and at least 4 O at 2.64 to 2.65 Å."}, "B": {"r2SCAN_energy_eV": 0.62, "is": "Ar between the sites. Nearest to the guest are 4 O at 2.19 to 2.40 Å and 1 Ge at 2.33 Å."}}, "hops": [{"hop": 1, "between": ["A", "A"], "largest_moves": "Ar by 1.4 Å", "r2SCAN_energies_along_it_eV": [0.0, 0.06, 0.2, 0.06, 0.0], "is_the_highest": true}], "a_sequence_of_hops_that_repeats": [1], "at_the_highest_saddle": "Nearest to the guest are 6 O at 2.18 to 2.42 Å, 1 Ge at 2.24 Å and 1 Ge at 2.67 Å."}, "r2SCAN_as_relaxed_by_sites_in_the_supercell_eV": {"96": 0.3, "288": 0.2, "96, for the larger cell's form and saddle": 0.3}, "structures": {"about": "The cells are the host's r²SCAN ones. The atoms are those within 4.5 Å of the guest, in Å from it, as r²SCAN relaxed them. The saddle needn't lie beside the lowest form.", "space_group": "P4_2/mnm (136)", "conventional_cell_ang": [[4.41, 0.0, 0.0], [0.0, 4.41, 0.0], [0.0, 0.0, 2.87]], "supercell_ang": [[8.821, 8.821, 8.609], [8.821, -8.821, -8.609], [-8.821, 8.821, -8.609]], "lowest_form": ["Ar 0.00 0.00 0.00", "O -1.78 1.13 0.78", "O 1.15 1.77 -0.78", "O -1.14 -1.78 -0.77", "O 1.76 -1.16 0.78", "Ge 0.09 2.41 0.71", "Ge 2.41 -0.10 -0.70", "Ge -2.42 0.08 -0.70", "Ge -0.09 -2.43 0.71", "O -1.37 0.85 -2.09", "O 0.86 1.36 2.10", "O 1.37 -0.87 -2.09", "O -0.86 -1.38 2.10", "Ge 0.06 2.28 -2.14", "Ge 2.28 -0.07 2.15", "Ge -2.29 0.04 2.15", "Ge -0.06 -2.30 -2.14", "O -0.87 3.11 -0.71", "O 3.12 0.85 0.72", "O -3.13 -0.88 0.72", "O 0.87 -3.14 -0.72", "O -0.82 3.12 2.16", "O 3.13 0.81 -2.15", "O -3.13 -0.83 -2.15", "O 0.82 -3.15 2.16", "O 0.87 1.35 -3.56", "O -1.36 0.86 3.56", "O -0.87 -1.37 -3.56", "O 1.36 -0.88 3.56", "O 1.38 3.69 0.74", "O -3.70 1.37 -0.74", "O 3.70 -1.40 -0.74", "O -1.38 -3.71 0.74", "Ge 0.02 2.19 3.56", "Ge -2.20 0.01 -3.55", "Ge 2.20 -0.03 -3.56", "Ge -0.02 -2.21 3.56", "O 1.34 3.69 -2.19"], "highest_saddle": ["Ar 0.00 0.00 0.00", "O 2.03 0.82 0.00", "Ge -0.38 2.20 0.00", "O -1.80 -1.40 0.00", "O -1.27 1.29 -1.50", "O -1.27 1.29 1.50", "O 0.81 -1.78 -1.42", "O 0.81 -1.78 1.42", "Ge -0.09 -2.67 0.00", "Ge 2.32 -0.26 -1.42", "Ge 2.32 -0.26 1.42", "Ge -2.46 -0.33 -1.44", "Ge -2.46 -0.33 1.44", "O 1.23 0.55 -2.79", "O 1.23 0.55 2.79", "O 0.68 2.77 -1.40", "O 0.68 2.77 1.40", "O 3.04 -1.28 0.00", "O -3.27 0.55 0.00", "O -1.47 -1.13 -2.82", "O -1.47 -1.13 2.82", "Ge -0.18 1.92 -2.85", "Ge -0.18 1.92 2.85", "Ge -0.10 -2.51 -2.84", "Ge -0.10 -2.51 2.84", "O -1.59 3.46 0.00", "O -0.98 -3.42 -1.44", "O -0.98 -3.42 1.44", "O 3.67 1.02 -1.53", "O 3.67 1.02 1.53", "O 1.26 -3.94 0.00", "O 2.97 -1.16 -2.88", "O 2.97 -1.16 2.88", "O -3.78 -1.66 -1.46", "O -3.78 -1.66 1.46", "O -3.27 0.52 -2.89", "O -3.27 0.52 2.89", "O 2.97 3.26 0.00"]}, "warnings_in_any_run_including_those_set_aside": {"cutoff_below_recommended": "The cutoff of 420 eV is below the recommended 510 eV.", "neb_end_point": "The last end point is at least 0.043 eV higher than another geometry on the same side of the energy maximum, so the barrier from this end point is underestimated.", "lost_moment": "An atom or the cell lost its initial magnetic moment."}, "run_times": ["a first look at one charge, with several r²SCAN relaxations side by side, in our DFT code (97 atoms): 187 s on 16 vCPUs (AMD EPYC).", "a stretch of the search, which is many r²SCAN relaxations and elastic bands, in our DFT code, 2 runs (97 to 289 atoms): 4,367 to 5,482 s each on 16 vCPUs (AMD EPYC).", "r²SCAN single point, in our DFT code, 2 runs (97 atoms): 16 to 39 s each on 16 vCPUs (AMD EPYC).", "r²SCAN single point, at the higher cutoff and on the finer mesh, in our DFT code, 2 runs (289 atoms): 310 to 370 s each on 16 vCPUs (AMD EPYC).", "relaxations in r²SCAN and then in HSE06, in our DFT code (97 atoms): 116 s on 16 vCPUs (AMD EPYC).", "elastic bands in r²SCAN and then in HSE06, with their ends' relaxations, in our DFT code (97 atoms): 399 s on 16 vCPUs (AMD EPYC).", "HSE06 single point, in our DFT code (97 atoms): 82 s on 16 vCPUs (AMD EPYC).", "r²SCAN single points that test a closed shell against spin-polarised states, in our DFT code, 3 runs (97 to 289 atoms): 55 to 438 s each on 16 vCPUs (AMD EPYC)."]}